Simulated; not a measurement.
{"formula": "Al2TiO5", "space_group": "Cmc2_1", "property": "dielectric response", "method": {"name": "r²SCAN perturbation theory, at 0 K", "program": "dft", "known_error": "In our tests against measurements, in r²SCAN, electronic permittivities under 5, in transition metals' compounds, were typically 10% off (4 crystals), and static ones under 20 were 4% off (85, mostly measured at room temperature)."}, "notes": ["The indices and the reflectance, at normal incidence, hold well below the gap and above the vibrations, and the polarisability is by Clausius and Mossotti's relation. A single permittivity is a mean over directions, and the single index and the reflectance follow from the mean electronic permittivity. The principal indices are listed lowest first, and the birefringence is their spread.", "Tensors have x along a and y in the plane of a and b, and a Born tensor is that of the atom at its site's listed position, with a row for each direction of the field. An element's sites are numbered in the structure's order.", "The listed frequencies are harmonic, at Γ and transverse, with each degenerate set given once. Stability away from Γ wasn't calculated.", "The static permittivity is for a cell that keeps its shape, so it leaves out any part from a piezoelectric strain.", "The remaining notes are on the crystal's structure and ground state.", "In a wide-gap oxide of Ti, V, Nb, Ta, Mo or W, the gap in r²SCAN is typically 0 to 15% below the measured edge of absorption, by our tests."], "structure": {"cell": {"a": 3.624, "b": 9.445, "c": 9.525}, "sites": [["Al", "4a", 0, 0.1422, 0], ["Al", "4a", 0, 0.1901, 0.3234], ["Ti", "4a", 0, 0.1263, 0.6311], ["O", "4a", 0, 0.0438, 0.449], ["O", "4a", 0, 0.0595, 0.1808], ["O", "4a", 0, 0.2465, 0.8238], ["O", "4a", 0, 0.307, 0.4955], ["O", "4a", 0, 0.3181, 0.1502]], "relaxed_in": "r²SCAN", "starting_structure": "a calculated one from the Alexandria database"}, "values": {"static_permittivity": 14.5, "electronic_permittivity": 3.85, "ionic_permittivity": 10.7, "refractive_index": 1.96, "principal_refractive_indices": [1.911, 1.983, 1.994], "birefringence": 0.083, "reflectance_below_the_gap": 0.106, "electronic_polarisability_Å3_per_formula_unit": 9.49, "static_permittivity_tensor": [[12.3, 0, 0], [0, 13.4, 0], [0, 0, 17.9]], "electronic_permittivity_tensor": [[3.98, 0, 0], [0, 3.93, 0], [0, 0, 3.65]], "born_charges_e": [{"site": "Al1", "mean": 2.96, "tensor": [[2.83, 0, 0], [0, 3.36, -0.29], [0, -0.55, 2.7]]}, {"site": "Al2", "mean": 3.17, "tensor": [[2.81, 0, 0], [0, 3.0, 0.23], [0, -0.3, 3.7]]}, {"site": "Ti", "mean": 4.92, "tensor": [[5.77, 0, 0], [0, 4.93, 0.19], [0, -0.05, 4.07]]}, {"site": "O1", "mean": -1.99, "tensor": [[-1.1, 0, 0], [0, -2.25, -0.4], [0, -0.17, -2.6]]}, {"site": "O2", "mean": -2.14, "tensor": [[-1.05, 0, 0], [0, -3.54, -0.41], [0, -0.7, -1.84]]}, {"site": "O3", "mean": -2.2, "tensor": [[-2.28, 0, 0], [0, -1.65, -0.33], [0, -0.22, -2.67]]}, {"site": "O4", "mean": -2.1, "tensor": [[-2.3, 0, 0], [0, -2.15, 0.33], [0, 0.08, -1.86]]}, {"site": "O5", "mean": -2.62, "tensor": [[-4.67, 0, 0], [0, -1.69, 0.1], [0, 0.04, -1.5]]}], "infrared_active_frequencies_cm-1": [127, 150, 181, 222, 229, 255, 263, 287, 303, 333, 343, 351, 352, 358, 391, 417, 439, 451, 464, 467, 506, 509, 524, 540, 543, 545, 549, 591, 645, 648, 689, 716, 717, 746, 819, 846, 847], "permittivity_that_each_adds": [0.62, 0.47, 1.2, 0.15, 0.01, 0.48, 0.0, 1.26, 0.32, 0.06, 0.19, 0.27, 0.07, 0.62, 0.04, 0.08, 0.29, 0.01, 0.16, 1.11, 0.02, 0.09, 0.18, 0.08, 0.38, 1.84, 0.09, 0.02, 0.06, 0.0, 0.16, 0.13, 0.01, 0.05, 0.09, 0.05, 0.0], "other_optical_frequencies_cm-1": [171, 199, 264, 314, 365, 572, 628, 747], "highest_polar_longitudinal_frequency_cm-1": 943}, "measured": ["Measured on Al2TiO5 (Cmcm): refractive index 2.06 (at 589 nm, greatest principal value).", "Measured on Al2TiO5 (orthorhombic, Cmcm): refractive index 1.98 (at 589 nm, least principal value).", "Measured on Al2TiO5 (Cmcm): refractive index 2.025 (at 589 nm, least principal value)."], "ground_state": {"method": "r²SCAN", "program": "dft", "energy_above_hull_meV_per_atom": 34, "magnetic_order": "none"}, "notes_on_the_results": {"notes": ["Of the 10.7 that the ions add to the mean permittivity, 1.84 comes from the vibration at 545 cm⁻¹ (kinetic energy 68% O and 27% Al), 1.26 from that at 287 cm⁻¹ (49% Ti, 29% O and 22% Al) and 1.20 from that at 181 cm⁻¹ (47% O and 45% Al). The lowest vibration that adds 0.1 or more is at 127 cm⁻¹ (68% O and 25% Ti), and adds 0.62. The polar vibrations' mean frequency, weighted by what each adds and taken over inverse squares, is 263 cm⁻¹.", "The lowest optical vibration's kinetic energy is 68% O and 25% Ti, and the highest one's 94% O.", "The remaining notes are on the crystal's structure and ground state.", "Another structure of this formula, one from the Materials Project in space group Cmcm, lies 12 meV per atom below the crystal."]}, "run_times": {"this_property": ["r²SCAN DFPT Γ-point phonons, permittivity and Born charges with their ground state (16 atoms, 80 k-points, further k-points of its own for the field's response): 36 s on 16 vCPUs (AMD EPYC)."]}}